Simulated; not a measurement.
{"material": "amorphous Si₆₈B₁₇Al₉Ba₆ oxynitride with 21% N", "family": "silicate glasses and oxynitrides", "design": {"base": "Si", "second": "Al", "second_percent": 9, "third": "Ba", "third_percent": 6, "fourth": "B", "fourth_percent": 17, "nitrogen": 21}, "nominal_atomic_percent": {"Al": 3.41, "B": 6.44, "Ba": 2.27, "N": 13.04, "O": 49.05, "Si": 25.78}, "method": "One cell of this glass, which learned potentials quenched from the melt and DFT then relaxed. One cell's values scatter about the glass's. Springs kept the hot anions from pairing. So fast a quench leaves more disorder than a real glass has, and the composition may really crystallise or unmix. VASP then calculated the cells in r²SCAN+rVV10 at one k-point, without spin. A learned potential proposes how the ions follow a strain or a field, and directions in which it slides are pinned. That can leave one cell's modulus a fifth too high. The moduli are Voigt's averages, an upper bound. Neighbours are counted within 1.32 times the cation's usual distance to its three nearest anions, and their means are over the cations. The mean bond length averages each kind of bond's median. The formation energy is from the elements' crystals and molecules, with no correction. The electrons' responses are plain r²SCAN's. The spectrum is of independent electrons on a finer mesh, with the empty bands raised by HSE06's shift. Tauc's line is fitted where α is 30,000 to 200,000 per cm, and no gap is given where it ends well below the cells' lowest transitions. The index is at 633 nm, from ε∞ in a finite field, with that spectrum's dispersion.", "check_against_measurements": {"summary": "Against measurements on dense films and bulk glasses of oxides and oxynitrides, this method's mean error, and its root-mean-square error in a change, were: density 1% low and 5% (45 cases); Young's modulus 18% low and 21% (29 cases); index 1% high and 3% (34 cases); dielectric constant κ 3% low and 37% (76 cases); Tauc gap 13% low and 23% (31 cases, and 1 with no value). Over amorphous materials of all sorts, they were 1% high and 2% for 50 bond lengths, and 1% high and 13% for 53 coordination numbers. No formation energy or thermal conductivity was compared.", "properties": {"density": {"bar": "met", "least_change_taken_as_resolved": "12%"}, "Young's modulus": {"bar": "missed, with an error in a change of 21% (23% among films), against a bar of 11% and 64% for predicting no change", "least_change_taken_as_resolved": "26%"}, "refractive index": {"bar": "missed, with an error in a change of 4.1% among films, against a bar of 3.5% and 19% for predicting no change", "least_change_taken_as_resolved": "7%"}, "dielectric constant κ": {"bar": "missed, with an error in a change of 37% (45% among films), against a bar of 15% and 90% for predicting no change", "least_change_taken_as_resolved": "57%"}, "Tauc gap": {"bar": "missed, with an error in a change of 23%, against a bar of 9% and 39% for predicting no change", "least_change_taken_as_resolved": "26%"}, "mean bond length": {"bar": "missed, with an error in a change of 2.7% among films, against a bar of 2% and 22% for predicting no change", "least_change_taken_as_resolved": "4%"}, "mean coordination number": {"bar": "missed, with an error in a change of 13% (15% among films), against a bar of 10% and 69% for predicting no change", "least_change_taken_as_resolved": "17%"}}}, "caution": "Some of these results are doubtful; see the notes after them.", "atoms_in_the_cell": {"Al": 3, "B": 6, "Ba": 3, "N": 13, "O": 49, "Si": 26}, "density_g_per_cm3": 2.558, "youngs_modulus_gpa": 72.327, "mean_coordination": 4.026, "mean_bond_length_angstrom": 1.798, "formation_energy_ev_per_atom": -2.509, "bulk_modulus_gpa": 45.906, "shear_modulus_gpa": 29.225, "failures": [], "structure_from_the_learned_potential": {"cubic_cell_side_angstrom": 11.352, "positions_angstrom": {"Al": [[5.491, 8.794, 8.675], [0.711, 4.123, 8.222], [10.598, 4.097, 1.676]], "B": [[0.206, 0.08, 4.311], [5.661, 11.332, 8.532], [10.446, 2.527, 3.911], [2.916, 1.368, 8.871], [8.436, 3.261, 5.642], [8.244, 8.857, 4.415]], "Ba": [[11.148, 0.293, 7.899], [6.862, 3.449, 8.379], [7.681, 6.889, 6.627]], "N": [[2.232, 0.426, 9.438], [6.541, 0.707, 7.891], [10.505, 1.102, 4.282], [8.359, 10.267, 3.877], [9.752, 5.496, 2.548], [9.272, 3.348, 4.376], [4.474, 7.554, 9.612], [10.951, 10.249, 4.935], [4.818, 10.52, 9.197], [10.924, 5.506, 10.405], [3.478, 2.416, 8.188], [0.095, 3.107, 2.983], [6.907, 8.462, 4.603]], "O": [[7.39, 5.513, 4.189], [4.041, 7.742, 0.93], [6.331, 1.451, 2.808], [9.313, 8.159, 4.981], [4.351, 0.738, 1.242], [7.218, 8.897, 8.664], [0.984, 4.702, 1.199], [0.276, 7.808, 6.059], [2.702, 4.369, 3.303], [3.983, 0.674, 3.849], [7.691, 3.763, 2.245], [6.548, 6.027, 8.7], [2.128, 6.685, 10.872], [4.493, 4.722, 9.273], [3.812, 2.586, 10.655], [9.159, 8.135, 2.026], [0.739, 5.728, 7.578], [5.208, 3.205, 1.267], [8.558, 9.173, 10.956], [1.89, 4.129, 9.541], [2.512, 2.554, 1.559], [11.312, 7.778, 3.473], [1.151, 2.949, 6.967], [6.268, 11.193, 5.333], [8.784, 4.68, 9.685], [8.429, 4.245, 6.528], [2.587, 9.723, 7.898], [9.294, 7.416, 9.042], [5.681, 5.887, 11.286], [6.649, 8.1, 1.101], [4.525, 5.772, 4.837], [1.811, 5.715, 5.205], [3.418, 3.621, 5.742], [5.657, 10.306, 2.897], [5.579, 3.794, 3.733], [2.702, 9.315, 10.538], [0.058, 7.12, 1.066], [7.475, 2.223, 5.85], [2.704, 1.009, 6.103], [8.77, 0.106, 6.272], [3.136, 9.866, 5.35], [10.767, 3.116, 8.959], [5.491, 6.182, 2.485], [2.724, 7.475, 6.719], [9.682, 10.046, 8.735], [8.536, 6.614, 0.058], [10.036, 3.223, 0.278], [4.951, 8.76, 7.009], [1.506, 0.187, 3.955]], "Si": [[6.641, 10.065, 4.181], [3.31, 7.832, 10.823], [8.696, 8.987, 9.328], [1.355, 6.661, 6.448], [3.372, 3.612, 9.482], [5.327, 6.095, 9.698], [8.209, 8.067, 0.719], [5.766, 5.405, 3.838], [10.377, 7.086, 2.327], [6.265, 3.029, 2.484], [3.395, 8.939, 6.699], [10.187, 3.931, 10.21], [7.216, 0.683, 6.348], [10.894, 8.538, 4.836], [9.348, 6.197, 10.091], [8.565, 4.621, 3.393], [1.608, 3.594, 2.406], [3.092, 10.332, 9.329], [3.943, 2.27, 0.869], [3.121, 4.901, 4.777], [0.79, 6.034, 0.125], [5.067, 0.421, 2.674], [2.878, 0.025, 4.812], [2.658, 2.536, 6.639], [5.472, 6.993, 1.112], [9.448, 11.149, 4.793]]}}, "structure_relaxed_by_dft": {"cubic_cell_side_angstrom": 11.353, "positions_angstrom": {"Al": [[5.484, 8.804, 8.675], [0.706, 4.091, 8.19], [10.607, 4.093, 1.676]], "B": [[0.21, 0.093, 4.342], [5.656, 11.341, 8.54], [10.445, 2.542, 3.926], [2.919, 1.364, 8.858], [8.416, 3.264, 5.63], [8.239, 8.842, 4.436]], "Ba": [[11.151, 0.334, 7.904], [6.835, 3.437, 8.374], [7.695, 6.883, 6.647]], "N": [[2.23, 0.437, 9.444], [6.539, 0.721, 7.898], [10.508, 1.119, 4.329], [8.354, 10.262, 3.906], [9.772, 5.5, 2.551], [9.268, 3.364, 4.379], [4.472, 7.561, 9.608], [10.946, 10.254, 4.948], [4.814, 10.524, 9.207], [10.913, 5.497, 10.418], [3.5, 2.412, 8.184], [0.103, 3.113, 2.997], [6.896, 8.448, 4.599]], "O": [[7.402, 5.546, 4.197], [4.022, 7.746, 0.927], [6.339, 1.47, 2.816], [9.316, 8.155, 5.002], [4.387, 0.753, 1.211], [7.212, 8.894, 8.665], [0.991, 4.701, 1.198], [0.285, 7.808, 6.064], [2.724, 4.367, 3.298], [3.985, 0.648, 3.81], [7.692, 3.791, 2.252], [6.562, 6.017, 8.723], [2.128, 6.675, 10.866], [4.465, 4.746, 9.237], [3.832, 2.622, 10.66], [9.156, 8.131, 2.022], [0.729, 5.699, 7.556], [5.2, 3.234, 1.301], [8.556, 9.157, 10.951], [1.873, 4.103, 9.516], [2.515, 2.556, 1.553], [11.308, 7.795, 3.474], [1.159, 2.901, 6.958], [6.247, 11.187, 5.33], [8.782, 4.652, 9.693], [8.399, 4.248, 6.526], [2.592, 9.734, 7.885], [9.283, 7.398, 9.045], [5.633, 5.873, 11.289], [6.638, 8.084, 1.092], [4.529, 5.79, 4.852], [1.812, 5.724, 5.19], [3.418, 3.637, 5.751], [5.688, 10.308, 2.867], [5.604, 3.815, 3.772], [2.688, 9.317, 10.529], [0.062, 7.123, 1.062], [7.457, 2.218, 5.832], [2.767, 1.002, 6.086], [8.756, 0.113, 6.288], [3.13, 9.848, 5.333], [10.764, 3.106, 8.946], [5.476, 6.18, 2.488], [2.728, 7.466, 6.73], [9.696, 10.014, 8.707], [8.519, 6.597, 0.059], [10.074, 3.196, 0.28], [4.956, 8.764, 7.006], [1.505, 0.193, 3.971]], "Si": [[6.633, 10.052, 4.181], [3.3, 7.836, 10.811], [8.696, 8.976, 9.319], [1.359, 6.656, 6.447], [3.371, 3.613, 9.468], [5.316, 6.099, 9.693], [8.2, 8.055, 0.717], [5.777, 5.436, 3.855], [10.383, 7.092, 2.326], [6.269, 3.052, 2.508], [3.397, 8.936, 6.693], [10.196, 3.915, 10.212], [7.195, 0.682, 6.347], [10.897, 8.542, 4.848], [9.332, 6.177, 10.094], [8.573, 4.647, 3.401], [1.616, 3.591, 2.412], [3.086, 10.342, 9.325], [3.952, 2.289, 0.869], [3.131, 4.912, 4.774], [0.79, 6.03, 0.125], [5.089, 0.423, 2.651], [2.892, 0.012, 4.795], [2.683, 2.52, 6.637], [5.448, 6.988, 1.113], [9.443, 11.16, 4.81]]}}, "notes_on_the_results": {"known_limit": "Over the 6 cells of amorphous Si₆₈B₁₇Al₉Ba₆ oxynitride with 21% N, 7 of the 38 B atoms have only two neighbours. The learned potential's fast quench often leaves such atoms, so boron's coordination here, and the properties that depend on it, needn't be a real glass's."}, "run_times": ["melt and quench on the learned potential PET-MAD-S 1.6, 6 runs (98 to 100 atoms): 7,029 to 7,538 s each on 4 vCPUs (AMD EPYC).", "r²SCAN+rVV10 relaxation in VASP, 6 runs (98 to 100 atoms): 407 to 1,077 s each on 16 vCPUs (AMD EPYC, Intel Xeon).", "r²SCAN response to a field in VASP, 4 runs (98 to 100 atoms): 693 to 2,227 s each on 16 vCPUs (AMD EPYC, Intel Xeon).", "r²SCAN+rVV10 force constants in VASP, 4 runs (98 to 100 atoms): 488 to 775 s each on 16 vCPUs (AMD EPYC, Intel Xeon).", "r²SCAN+rVV10 elastic constants in VASP, 6 runs (98 to 100 atoms): 681 to 1,216 s each on 16 vCPUs (AMD EPYC, Intel Xeon).", "HSE06 levels in VASP, 4 runs (98 to 100 atoms): 125 to 272 s each on 16 vCPUs (AMD EPYC).", "r²SCAN optical spectrum in VASP, 4 runs (98 to 100 atoms): 367 to 749 s each on 16 vCPUs (AMD EPYC, Intel Xeon).", "r²SCAN response to a field in VASP (again, by damped steps, as the Born charges had missed their sum rule) (100 atoms): 2,161 s on 16 vCPUs (AMD EPYC)."]}